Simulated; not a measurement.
{"material": "amorphous ZrO₂", "defect": "Sr in place of Zr", "method": "These results are calculated by density functional theory, in the hybrid HSE06 unless a key names another functional. The film is modelled by 6 periodic cells, with no surface, which were chosen from 12 for a low energy and a wide gap. First the learned potential PET-MAD-S 1.6 quenched them from the melt at about 70 K/ps, with springs to keep hot anions from pairing. r²SCAN then aged each by keeping whichever of over 100 local disturbances lowered it, and r²SCAN+rVV10 relaxed it to zero stress. Plain r²SCAN then relaxed its atoms once more. Each site is a random Zr atom of a cell. The film only relaxes about the defect, and isn't melted or annealed with it, so an impurity that was there during growth may be bonded otherwise. Our plane-wave PAW DFT code relaxed each charge at fixed volume and spin, first in r²SCAN (500 eV) from distorted starts and from the neighbouring charges' structures, and then in HSE06 (450 eV) from the best of those, at Γ. Spin–orbit coupling and zero-point motion are left out. Charged cells have Kumagai and Oba's correction, and vertical levels that of Gake et al., both in our own code, with the film's dielectric constants from perturbation theory in r²SCAN, at Γ in one to three of its cells.", "known_error": "In our tests, mostly on vacancies, H and main-group guests in oxides and nitrides, a site's thermodynamic level in HSE06 moved by 0.05 eV in VASP at the same structures (root mean square), by 0.2 in a cell four times as large, and by 0.2 with 60% more starts, which moved a mean of six sites by 0.1. Most hardly moved, and a few by 1 eV or more. Those starts moved HSE06's vertical levels by 0.4 eV, and formation energies in both HSE06 and r²SCAN by 0.2, apart from two sites in Si₃N₄. Where we compared them, HSE06's gaps of such cells lay from about 1.5 eV under measured ones (SiO₂ and AlN) to about 1 over (Nb₂O₅), so whether a level near an edge is in a real film's gap isn't settled.", "check_against_measurements": "In HSE06, eleven vertical levels in amorphous oxides were 0.9 eV from measured absorption, photoemission and detrapping energies (root mean square), which misses our bar of 0.6, though an absorption also has the attraction that these leave out. The error in a change was 1.2 eV, against 2.1 for predicting none. HSE06's thermodynamic levels in two silicate glasses failed against redox potentials in melts: under 80% of pairs were in order, and changes were worse than predicting none. A melt compensates each charge and these cells don't, and the errors follow the defect's charge, by about 1 eV for each unit.", "definitions": "A level is the Fermi level at which two relaxed charges are equal in energy, whatever barrier lies between them. A vertical level keeps the atoms of its first charge, and has no attraction between electron and hole. Each method's edges are its own highest filled and lowest empty levels of the same cell with nothing added. They can be tail states, and they and the film's own traps can lie on the miscoordinated atoms that a fast quench leaves. U is the level at which a charge gains an electron less that at which it loses one. It is given only at sites where every carrier is on or beside the defect, and the spin on the Sr changes in both steps with no bond between anions made or broken, so its mean needn't be the difference of the mean levels. A carrier counts as spread if under about half of it lies in a sphere of 15 atoms' volume. So small a cell can't hold a shallow, hydrogen-like state. A state with no unpaired electron is spin-restricted. Each method has its own state of each charge, which is the lowest that it found, except that one with a spread carrier has to be 0.7 eV lower to count, and one with a carrier trapped elsewhere 0.5 eV. Charges that weren't tried can be lower, as the film itself can trap further carriers. A bond is any contact within 0.45 Å of the covalent radii's sum that no third atom bridges at over 80°. Formation energies have the Fermi level at the method's own valence edge, and exchange atoms with fcc Sr and ω-Zr. They leave out what the glass itself gained, where undoing the defect shows a gain. If the Sr held all the change, its formal valence would be the charge plus 4. An atom's spin or share is that in its Voronoi cell.", "charges_tried": ["0", "−1", "−2"], "site": "3 of 6", "place_angstrom": [0.53, 1.47, 6.7], "bonds_of_the_Zr_that_was_there_in_r2scan": "O at 2.17, O at 2.17, O at 2.17, O at 2.18, O at 2.23, O at 2.26, O at 2.45, O at 2.50 Å", "the_host_cells_atoms_by_number_of_bonds_in_r2scan": {"O": {"2": 2, "3": 44, "4": 26}, "Zr": {"5": 1, "6": 14, "7": 17, "8": 4}}, "structure_before_relaxing_made_from_the_r2scan_host": {"lattice_angstrom": [[10.934, -0.122, 0.162], [-0.114, 11.28, 0.072], [0.161, 0.07, 10.862]], "positions_angstrom": {"O1": [3.13, 9.31, 3.2], "O2": [2.6, 5.38, 9.8], "O3": [5.47, 4.79, 5.38], "O4": [10.8, 6.61, 10.31], "O5": [4.55, 7.03, 3.26], "O6": [2.62, 10.76, 8.12], "O7": [4.6, 0.75, 9.43], "O8": [3.43, 4.46, 2.07], "O9": [6.38, 7.21, 7.99], "O10": [10.29, 1.44, 11.53], "O11": [7.09, 6.42, 3.68], "O12": [6.81, 1.28, 4.74], "O13": [9.45, -0.11, 6.65], "O14": [0.7, 9.49, 3.93], "O15": [7.52, 9.7, 7.96], "O16": [8.4, 7.69, 9.93], "O17": [2.09, 2.19, 8.44], "O18": [2.09, 0.56, 2.9], "O19": [9.95, 2.79, 7.47], "O20": [8.09, 10.7, 4.19], "O21": [4.83, 9.09, 8.9], "O22": [7.8, 10.85, 10.19], "O23": [1.36, 7.56, 6.01], "O24": [4.35, 2.72, 0.36], "O25": [3.5, 4.63, 7.32], "O26": [9.49, 7.07, 3.08], "O27": [10.01, 9.75, 10.71], "O28": [7.24, 2.45, 10.12], "O29": [2.85, 8.97, 0.73], "O30": [9.56, 6.37, 6.43], "O31": [8.59, 5.69, 1.14], "O32": [11.3, 3.45, 9.98], "O33": [6.01, 9.33, 2.89], "O34": [0.92, 5.54, 1.14], "O35": [10.4, 11.09, 2.65], "O36": [4.42, 11.37, 4.52], "O37": [10.81, 5.21, 4.39], "O38": [1.76, 3.09, 3.58], "O39": [4.76, 0.81, 1.92], "O40": [8.69, 3.93, 5.16], "O41": [4.44, 7.04, 6.27], "O42": [0.84, 10.7, 6.16], "O43": [-0.87, 3.77, 2.12], "O44": [10.79, 1.36, 4.8], "O45": [3.03, 5.32, 4.55], "O46": [4.48, 3.01, 3.83], "O47": [6.97, 3.86, 3.37], "O48": [7.43, 1.69, 7.17], "O49": [7.08, 4.29, 7.31], "O50": [3.61, 6.7, 0.73], "O51": [1.58, 7.08, 3.39], "O52": [0.49, 8.33, 1.2], "O53": [8.52, -2.15, 1.88], "O54": [2.6, 1.38, 5.91], "O55": [9.32, 8.7, 5.12], "O56": [7.27, 0.68, 1.59], "O57": [3.28, 9.25, 5.98], "O58": [-0.09, 0.63, 8.6], "O59": [2.0, -0.06, 10.96], "O60": [5.85, 5.12, 1.22], "O61": [8.75, 4.98, 9.45], "O62": [4.89, 2.57, 6.55], "O63": [2.16, 8.43, 9.18], "O64": [5.61, 5.13, 9.49], "O65": [1.75, 2.48, 11.95], "O66": [5.15, 10.12, 0.27], "O67": [11.18, 5.35, 8.0], "O68": [6.61, 9.12, 5.47], "O69": [5.36, 10.92, 7.0], "O70": [6.27, 7.72, 11.27], "O71": [10.48, 8.63, 8.12], "O72": [1.26, 3.57, 6.27], "Zr73": [6.75, 3.14, 5.47], "Zr74": [9.7, 6.71, 8.46], "Zr75": [10.09, 10.6, 4.74], "Zr76": [8.11, 3.04, 8.47], "Zr77": [9.52, 7.8, 0.93], "Zr78": [0.22, 1.96, 2.57], "Zr79": [1.01, 1.56, 10.16], "Zr80": [1.61, 5.07, 3.0], "Zr81": [6.15, 0.06, 3.25], "Zr82": [8.96, -0.27, 1.03], "Zr83": [10.26, 4.59, 0.39], "Zr84": [1.49, 9.95, 1.99], "Zr85": [1.77, 4.26, 8.33], "Zr86": [3.31, 3.48, 5.48], "Zr87": [4.24, 4.82, 10.97], "Zr88": [5.41, 5.53, 7.36], "Zr89": [6.99, 5.89, -0.26], "Zr90": [7.69, 8.39, 3.82], "Zr91": [8.64, 5.02, 3.35], "Zr92": [4.13, 0.97, 7.46], "Zr93": [3.44, 10.21, 9.93], "Zr94": [5.26, 5.06, 3.3], "Zr95": [5.36, 8.72, 6.94], "Zr96": [4.59, 8.38, 1.72], "Zr97": [3.38, 2.28, 2.22], "Zr98": [1.96, 7.23, 10.82], "Zr99": [10.34, 4.45, 6.24], "Zr100": [7.32, 11.15, 6.26], "Zr101": [2.62, 10.86, 4.73], "Zr102": [10.79, 7.36, 4.73], "Zr103": [9.37, 10.25, 8.75], "Zr104": [3.12, 7.51, 4.69], "Zr105": [1.57, 9.12, 7.35], "Zr106": [6.62, 9.15, 9.83], "Zr107": [5.93, 1.19, 10.98], "Sr108": [0.53, 1.47, 6.7]}}, "gap_in_hse06_ev": 5.15, "gap_in_r2scan_ev": 3.99, "levels": [{"charges": "0/−1", "above_valence_edge_in_hse06_ev": 2.02, "below_conduction_edge_in_hse06_ev": 3.13, "above_valence_edge_in_r2scan_ev": 1.5, "notes_on_hse06": ["Here a carrier lies mainly on the film's atoms beyond the defect's first neighbours at charge 0 and −1, in a trap that the film has anyway or that the defect made."]}, {"charges": "−1/−2", "above_valence_edge_in_hse06_ev": 1.31, "below_conduction_edge_in_hse06_ev": 3.84, "above_valence_edge_in_r2scan_ev": 0.19, "notes_on_hse06": ["Here a carrier lies mainly on the film's atoms beyond the defect's first neighbours at charge −1, in a trap that the film has anyway or that the defect made."]}, {"charges": "0/−2", "above_valence_edge_in_hse06_ev": 1.66, "below_conduction_edge_in_hse06_ev": 3.48, "above_valence_edge_in_r2scan_ev": 0.84, "notes_on_hse06": ["Here a carrier lies mainly on the film's atoms beyond the defect's first neighbours at charge 0, in a trap that the film has anyway or that the defect made."]}], "states_in_hse06": [{"charge": "0", "unpaired_electrons": 0, "carriers": "some trapped elsewhere in the film", "lowest_of_the_charges_tried_at_fermi_levels": "below 1.66 eV", "formation_energy_in_r2scan_ev": 4.83, "bonds_of_the_added_Sr": "O at 2.45, O at 2.45, O at 2.46, O at 2.48, O at 2.51, O at 2.54, O at 2.54, O at 2.75 Å", "new_bonds_between_anions": ["O36–O69 at 1.44 Å"], "trapped_pairs": [{"what": "two holes, in a new bond", "mainly_on": [{"atom": "O36", "from_the_added_atom_angstrom": 5.0, "bonds": "O at 1.44, Zr at 2.11, Zr at 2.31 Å"}, {"atom": "O69", "from_the_added_atom_angstrom": 5.1, "bonds": "O at 1.44, Zr at 2.33, Zr at 2.35, Zr at 2.37 Å"}]}], "other_minima": [{"uncorrected_energy_over_this_in_hse06_ev": 0.13, "unpaired_electrons": 0}, {"uncorrected_energy_over_this_in_hse06_ev": 0.69, "unpaired_electrons": 0, "carriers": "on or beside the defect"}, {"uncorrected_energy_over_this_in_hse06_ev": 1.29, "unpaired_electrons": 2}, {"uncorrected_energy_over_this_in_hse06_ev": 1.76, "unpaired_electrons": 2}, {"uncorrected_energy_over_this_in_hse06_ev": 2.09, "unpaired_electrons": 2}], "unpaired_electrons_tried_in_either_method": [0, 2], "starts": {"HSE06": 6, "r²SCAN": 27}, "largest_force_ev_per_angstrom": 0.01, "relaxed_positions_of_atoms_that_moved_over_0.15_angstrom": {"O9": [6.26, 7.3, 8.07], "O13": [9.45, -0.29, 6.6], "O15": [7.33, 9.88, 7.91], "O17": [2.29, 2.26, 8.56], "O19": [9.81, 3.11, 7.59], "O21": [4.81, 9.31, 8.73], "O35": [10.5, 10.98, 2.51], "O36": [4.72, 11.01, 5.04], "O39": [4.77, 0.78, 2.09], "O42": [0.93, 10.53, 5.97], "O44": [10.53, 1.3, 4.52], "O54": [2.79, 1.37, 5.78], "O58": [-0.32, 0.62, 8.87], "O69": [5.1, 11.03, 6.42], "O72": [1.35, 3.79, 6.29], "Zr92": [3.87, 1.21, 7.62]}}, {"charge": "−1", "unpaired_electrons": 1, "carriers": "some trapped elsewhere in the film", "formation_energy_in_r2scan_ev": 6.33, "correction_included_in_hse06_ev": 0.15, "bonds_of_the_added_Sr": "O at 2.42, O at 2.44, O at 2.45, O at 2.50, O at 2.50, O at 2.57, O at 2.61, O at 2.66 Å", "atoms_with_most_spin": [{"atom": "O36", "spin": 0.8, "from_the_added_atom_angstrom": 5.1, "bonds": "Zr at 2.05, Zr at 2.10 Å"}, {"atom": "O1", "spin": 0.13, "from_the_added_atom_angstrom": 5.7, "bonds": "Zr at 2.21, Zr at 2.23, Zr at 2.31, Zr at 2.33 Å"}], "other_minima": [{"uncorrected_energy_over_this_in_hse06_ev": 0.42, "unpaired_electrons": 1}, {"uncorrected_energy_over_this_in_hse06_ev": 0.5, "unpaired_electrons": 1, "carriers": "on or beside the defect"}, {"uncorrected_energy_over_this_in_hse06_ev": 0.75, "unpaired_electrons": 1}], "unpaired_electrons_tried_in_either_method": [1], "starts": {"HSE06": 4, "r²SCAN": 11}, "largest_force_ev_per_angstrom": 0.02, "relaxed_positions_of_atoms_that_moved_over_0.15_angstrom": {"O12": [6.59, 1.25, 4.73], "O13": [9.38, -0.27, 6.62], "O17": [2.24, 2.26, 8.57], "O19": [9.83, 3.1, 7.59], "O35": [10.46, 10.96, 2.53], "O36": [4.5, 10.95, 4.41], "O42": [0.85, 10.51, 6.07], "O44": [10.59, 1.29, 4.54], "O48": [7.5, 1.74, 7.05], "O54": [2.83, 1.3, 5.76], "O58": [-0.32, 0.62, 8.9], "O72": [1.36, 3.77, 6.28], "Zr81": [6.3, 0.04, 3.14]}}, {"charge": "−2", "unpaired_electrons": 0, "lowest_of_the_charges_tried_at_fermi_levels": "above 1.66 eV", "formation_energy_in_r2scan_ev": 6.52, "correction_included_in_hse06_ev": 0.32, "bonds_of_the_added_Sr": "O at 2.43, O at 2.45, O at 2.47, O at 2.50, O at 2.50, O at 2.52, O at 2.60, O at 2.69 Å", "unpaired_electrons_tried_in_either_method": [0], "starts": {"HSE06": 2, "r²SCAN": 9}, "largest_force_ev_per_angstrom": 0.013, "relaxed_positions_of_atoms_that_moved_over_0.15_angstrom": {"O13": [9.4, -0.29, 6.62], "O14": [0.6, 9.37, 3.8], "O17": [2.24, 2.26, 8.6], "O19": [9.85, 3.1, 7.59], "O35": [10.46, 10.97, 2.53], "O36": [4.54, 11.22, 4.46], "O42": [0.89, 10.51, 5.98], "O44": [10.56, 1.29, 4.53], "O54": [2.82, 1.37, 5.83], "O58": [-0.31, 0.62, 8.87], "O72": [1.37, 3.78, 6.28]}}]}